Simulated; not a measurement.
{"material": "amorphous Sc₀.₉Zr₀.₁O₁.₅₅ on Si", "family": "amorphous insulators on silicon, germanium and other cubic channels", "design": {"channel": "Si", "host": "Sc", "guest": "Zr", "share": 0.1, "nitrogen": 0}, "what": "one periodic stack of amorphous Sc₀.₉Zr₀.₁O₁.₅₅ and Si(001), with two interfaces", "formula": "Sc42Zr5O89Si88", "method": "A stack is periodic, with two abrupt interfaces on Si(001), and has no native oxide, interlayer, hydrogen or fixed charge. The insulator has just enough extra anions to take the electrons of the faces' cut bonds. The insulator was melted and quenched between the faces by the learned potential PET-MAD, with every mass set to 25 u, under restraints that keep the channel whole, its back bonds free of anions, the anions apart and the film unpolarised. Then r²SCAN relaxed it for up to about eight steps at one k-point, with the channel's inner planes held, and lined up the two sides by the potentials at their atoms. The insulator's edges are medians over 6 cells of the glass alone, which PET-MAD quenched and r²SCAN relaxed. They are from PBE0 with 1/ε∞ of exact exchange, in one snapshot of PET-MAD's zero-point and 300 K vibrations. The channel's edges are HSE06's at r²SCAN's lattice, with the valence edge raised as spin–orbit coupling raises r²SCAN's. The code is our DFT code, but for the channel's lattice and spin–orbit shift and the glass's ε∞, which are VASP's.", "check_against_measurements": {"summary": "This method failed its check, against internal photoemission from one group on 12 channels and photoemission from seven groups on silicon. Between channels, a change in the insulator's conduction edge over the channel's valence edge was 0.68 eV off (root mean square), where 0.5 was allowed and predicting no change gives 0.70. A change of insulator was 0.69 eV off for electrons, against 0.64, and 0.87 for holes, against 0.92. Without silica, both were about twice as far off as predicting no change. Against internal photoemission, the conduction edges of insulators other than silica lay 0.5 eV too low on silicon, on average, and 0.5 eV too high on germanium. Barriers for holes were 0.7 eV too high on average, and Al₂O₃'s and HfO₂'s on silicon 0.9 to 2.3 eV too high. Nine of the alloy channels weren't compared, SiGe among them. The channel's gap, which the barrier for electrons subtracts, is unchecked, as are the density, the permittivity and the bonds.", "properties": {}}, "caveats": ["The potential feels no long-range field, and it sets where the ions near the interface end up, and so the interface's dipole. Melting eight pairs again in r²SCAN moved their mean barriers by up to 0.7 eV, and the standard errors leave that out.", "A stack has a gap if r²SCAN gives it over 0.3 eV at its one k-point. The others are averaged in, and the mean is unsound if they are the majority.", "By our own rule, a cell is partly crystallised if its cations' strongest Bragg peak is over half a perfect crystal's. Glassy ones have 0.15 to 0.4 of it, and some lie between.", "The hybrid's gaps of these glasses can miss those of real films by about 2 eV either way. Silica's is 9.9 eV against a measured 8.9 (Afanas'ev and Stesmans, 2000)."], "against_photoemission": "This very pair wasn't compared. In the check's Sc₂O₃ on Si, the insulator's conduction edge over the channel's valence edge is 0.33 eV below one group's measured value, and the barrier for holes is 0.51 eV above what follows from that group's gap of the insulator. This design may miss by another amount.", "this_stack": {"electron_barrier_ev": 1.888, "hole_barrier_ev": 2.82, "r2scan_gap_at_one_k_point_ev": 1.263}, "mean_of_all_stacks": {"electron_barrier_ev": 1.635, "hole_barrier_ev": 3.072, "percent_with_a_gap": 100.0}, "partly_crystallised": false, "strongest_bragg_peak_of_the_cations": 0.283, "mean_atom_of_the_channel_faces": {"bonds_to_insulator_anions": 2.0, "bonds_to_insulator_cations": 0.0, "bonds_along_the_face": 0.0, "share_with_under_four_bonds": 0.0}, "largest_force_left_ev_angstrom": 0.065, "quench_ps": 14.1, "structure_from_learned_potential": {"lattice_angstrom": [[10.88, 0.0, 0.0], [0.0, 10.88, 0.0], [0.0, 0.0, 31.594]], "sites_fractional": [["Si", 0.9721, 0.9828, 0.4341], ["Si", 0.2846, 0.2573, 0.4345], ["Si", 0.0147, 0.508, 0.4316], ["Si", 0.2285, 0.7122, 0.4338], ["Si", 0.5188, 0.0124, 0.4281], ["Si", 0.7094, 0.2353, 0.4317], ["Si", 0.4726, 0.4827, 0.427], ["Si", 0.7617, 0.7799, 0.432], ["Si", 0.131, 0.3675, 0.3913], ["Si", 0.3764, 0.1206, 0.3865], ["Si", 0.1224, 0.8709, 0.3938], ["Si", 0.365, 0.6217, 0.3852], ["Si", 0.6178, 0.3762, 0.3855], ["Si", 0.8681, 0.1293, 0.3914], ["Si", 0.6291, 0.8772, 0.3847], ["Si", 0.8742, 0.6282, 0.3915], ["Si", 0.9994, 0.2493, 0.3472], ["Si", 0.2453, 0.9948, 0.3467], ["Si", 0.9994, 0.7503, 0.3465], ["Si", 0.245, 0.4929, 0.3437], ["Si", 0.4975, 0.2479, 0.343], ["Si", 0.7525, 0.0053, 0.3438], ["Si", 0.4981, 0.7491, 0.3447], ["Si", 0.7514, 0.5027, 0.346], ["Si", 0.125, 0.125, 0.3013], ["Si", 0.375, 0.375, 0.3013], ["Si", 0.125, 0.625, 0.3013], ["Si", 0.375, 0.875, 0.3013], ["Si", 0.625, 0.125, 0.3013], ["Si", 0.875, 0.375, 0.3013], ["Si", 0.625, 0.625, 0.3013], ["Si", 0.875, 0.875, 0.3013], ["Si", 0.0, 0.0, 0.2583], ["Si", 0.25, 0.25, 0.2583], ["Si", 0.0, 0.5, 0.2583], ["Si", 0.25, 0.75, 0.2583], ["Si", 0.5, 0.0, 0.2583], ["Si", 0.75, 0.25, 0.2583], ["Si", 0.5, 0.5, 0.2583], ["Si", 0.75, 0.75, 0.2583], ["Si", 0.125, 0.375, 0.2152], ["Si", 0.375, 0.125, 0.2152], ["Si", 0.125, 0.875, 0.2152], ["Si", 0.375, 0.625, 0.2152], ["Si", 0.625, 0.375, 0.2152], ["Si", 0.875, 0.125, 0.2152], ["Si", 0.625, 0.875, 0.2152], ["Si", 0.875, 0.625, 0.2152], ["Si", 0.0, 0.25, 0.1722], ["Si", 0.25, 0.0, 0.1722], ["Si", 0.0, 0.75, 0.1722], ["Si", 0.25, 0.5, 0.1722], ["Si", 0.5, 0.25, 0.1722], ["Si", 0.75, 0.0, 0.1722], ["Si", 0.5, 0.75, 0.1722], ["Si", 0.75, 0.5, 0.1722], ["Si", 0.125, 0.125, 0.1291], ["Si", 0.375, 0.375, 0.1291], ["Si", 0.125, 0.625, 0.1291], ["Si", 0.375, 0.875, 0.1291], ["Si", 0.625, 0.125, 0.1291], ["Si", 0.875, 0.375, 0.1291], ["Si", 0.625, 0.625, 0.1291], ["Si", 0.875, 0.875, 0.1291], ["Si", 0.0044, 0.9959, 0.0843], ["Si", 0.2525, 0.2486, 0.0832], ["Si", 0.0029, 0.4986, 0.0848], ["Si", 0.2487, 0.7511, 0.0875], ["Si", 0.5014, 0.9993, 0.0833], ["Si", 0.7515, 0.2485, 0.0873], ["Si", 0.5003, 0.5017, 0.0846], ["Si", 0.7536, 0.7454, 0.0828], ["Si", 0.1344, 0.3825, 0.0403], ["Si", 0.3753, 0.1231, 0.0371], ["Si", 0.1276, 0.8641, 0.0403], ["Si", 0.3717, 0.6331, 0.0438], ["Si", 0.6309, 0.373, 0.0433], ["Si", 0.8793, 0.1275, 0.044], ["Si", 0.6281, 0.8705, 0.0391], ["Si", 0.8815, 0.618, 0.038], ["Si", 0.9955, 0.2632, 0.0012], ["Si", 0.2725, 0.9644, 0.9964], ["Si", 0.0244, 0.7231, 0.993], ["Si", 0.2444, 0.5276, 0.9953], ["Si", 0.5271, 0.2375, 0.9972], ["Si", 0.7382, 0.0221, 0.0004], ["Si", 0.484, 0.7586, 0.9964], ["Si", 0.7784, 0.4636, 0.9969], ["Sc", 0.1313, 0.3606, 0.7725], ["Sc", 0.4323, 0.6643, 0.596], ["O", 0.7466, 0.7929, 0.8825], ["O", 0.6082, 0.6927, 0.6169], ["O", 0.3776, 0.1666, 0.7157], ["O", 0.4999, 0.2782, 0.8116], ["Sc", 0.9248, 0.461, 0.6648], ["Sc", 0.9032, 0.1559, 0.6103], ["O", 0.7171, 0.8189, 0.7198], ["Sc", 0.6123, 0.9112, 0.8517], ["Sc", 0.3617, 0.8556, 0.7961], ["O", 0.0583, 0.1902, 0.9631], ["Sc", 0.4973, 0.7486, 0.4905], ["Sc", 0.5885, 0.4141, 0.5129], ["O", 0.5182, 0.5147, 0.5609], ["O", 0.0102, 0.5073, 0.7782], ["O", 0.0258, 0.0351, 0.5705], ["O", 0.4675, 0.9565, 0.4737], ["O", 0.7523, 0.0413, 0.8646], ["Sc", 0.8731, 0.8922, 0.9109], ["O", 0.4027, 0.5177, 0.637], ["O", 0.7785, 0.8578, 0.6367], ["Sc", 0.2805, 0.2057, 0.6634], ["Sc", 0.3866, 0.3906, 0.5897], ["Sc", 0.8798, 0.0048, 0.5303], ["O", 0.3964, 0.4924, 0.7187], ["O", 0.3361, 0.4813, 0.9593], ["O", 0.6684, 0.7477, 0.4694], ["Sc", 0.7581, 0.7018, 0.6708], ["O", 0.6102, 0.1244, 0.4447], ["Sc", 0.7936, 0.6714, 0.8375], ["Sc", 0.0573, 0.9529, 0.6822], ["O", 0.4353, 0.236, 0.6285], ["Sc", 0.1294, 0.131, 0.523], ["Zr", 0.0302, 0.6774, 0.7494], ["O", 0.2279, 0.3435, 0.6238], ["O", 0.976, 0.2393, 0.8817], ["O", 0.8907, 0.3623, 0.9798], ["O", 0.0988, 0.098, 0.7232], ["Sc", 0.5169, 0.4934, 0.9367], ["O", 0.7277, 0.2808, 0.8847], ["Sc", 0.0086, 0.6788, 0.6031], ["O", 0.3344, 0.9069, 0.7307], ["O", 0.7671, 0.8839, 0.5509], ["O", 0.2632, 0.5059, 0.5581], ["O", 0.3837, 0.3691, 0.4442], ["Sc", 0.8543, 0.3901, 0.9083], ["Sc", 0.6433, 0.4071, 0.8393], ["O", 0.7295, 0.1177, 0.6276], ["O", 0.782, 0.0072, 0.9506], ["Zr", 0.431, 0.0903, 0.5232], ["O", 0.936, 0.0248, 0.7968], ["Sc", 0.6582, 0.14, 0.9175], ["O", 0.2013, 0.3453, 0.7116], ["O", 0.9323, 0.7622, 0.8056], ["O", 0.1899, 0.7529, 0.7912], ["Sc", 0.1652, 0.6211, 0.5236], ["O", 0.6402, 0.5845, 0.7002], ["O", 0.7471, 0.4475, 0.5415], ["Zr", 0.3824, 0.1421, 0.8327], ["O", 0.119, 0.612, 0.452], ["O", 0.0634, 0.8312, 0.6351], ["O", 0.0609, 0.2893, 0.5371], ["O", 0.6863, 0.8073, 0.803], ["O", 0.0824, 0.5398, 0.6385], ["Sc", 0.2564, 0.0686, 0.7491], ["O", 0.5006, 0.7839, 0.5495], ["O", 0.3917, 0.8743, 0.9765], ["O", 0.6286, 0.1238, 0.987], ["O", 0.4234, 0.8583, 0.86], ["Sc", 0.8517, 0.4192, 0.7679], ["O", 0.7216, 0.4837, 0.9499], ["O", 0.9741, 0.265, 0.7867], ["O", 0.8284, 0.1713, 0.5474], ["Sc", 0.3068, 0.6072, 0.7628], ["O", 0.2375, 0.9916, 0.8096], ["Sc", 0.7291, 0.9918, 0.6761], ["O", 0.137, 0.7644, 0.5587], ["O", 0.3387, 0.8075, 0.6224], ["O", 0.8247, 0.4995, 0.862], ["Sc", 0.3852, 0.9219, 0.6699], ["O", 0.843, 0.5905, 0.6249], ["Sc", 0.1883, 0.9067, 0.5951], ["Sc", 0.6874, 0.526, 0.5942], ["Sc", 0.879, 0.3412, 0.5177], ["Sc", 0.3891, 0.3337, 0.7534], ["O", 0.4882, 0.2686, 0.5404], ["Sc", 0.2425, 0.4935, 0.6741], ["Sc", 0.5461, 0.4419, 0.6819], ["O", 0.2706, 0.1829, 0.4794], ["O", 0.5296, 0.6731, 0.9588], ["Sc", 0.0712, 0.9021, 0.8182], ["O", 0.7087, 0.5455, 0.7919], ["O", 0.899, 0.6079, 0.7088], ["O", 0.7516, 0.0683, 0.7388], ["O", 0.727, 0.3061, 0.4762], ["O", 0.8654, 0.882, 0.45], ["O", 0.9601, 0.7875, 0.9529], ["O", 0.556, 0.9543, 0.652], ["Sc", 0.6144, 0.1783, 0.7667], ["O", 0.8828, 0.3365, 0.7122], ["O", 0.7472, 0.272, 0.7994], ["Sc", 0.0958, 0.411, 0.5854], ["O", 0.5214, 0.5455, 0.4708], ["O", 0.5257, 0.2912, 0.9493], ["O", 0.0174, 0.5536, 0.5529], ["O", 0.3038, 0.7286, 0.4781], ["O", 0.549, 0.0393, 0.5658], ["O", 0.2674, 0.2188, 0.7905], ["Sc", 0.1082, 0.1115, 0.9099], ["Sc", 0.9262, 0.1611, 0.732], ["O", 0.5704, 0.3142, 0.7288], ["O", 0.2319, 0.0247, 0.6504], ["Zr", 0.6341, 0.8754, 0.5926], ["O", 0.9493, 0.3291, 0.6188], ["O", 0.5013, 0.0285, 0.8007], ["O", 0.0126, 0.0424, 0.48], ["O", 0.1783, 0.6226, 0.7163], ["O", 0.9192, 0.0674, 0.671], ["O", 0.5384, 0.4907, 0.8771], ["O", 0.5198, 0.0527, 0.8931], ["O", 0.2807, 0.1135, 0.885], ["O", 0.6399, 0.3819, 0.6275], ["O", 0.2787, 0.453, 0.791], ["Zr", 0.8724, 0.1669, 0.836], ["Sc", 0.8218, 0.8943, 0.7669], ["O", 0.0223, 0.9668, 0.8781], ["Sc", 0.6234, 0.6804, 0.7559], ["O", 0.1313, 0.6213, 0.979], ["Sc", 0.3704, 0.9563, 0.9095], ["O", 0.2161, 0.9919, 0.9496], ["O", 0.2779, 0.0429, 0.5507], ["Sc", 0.5944, 0.204, 0.6015], ["O", 0.455, 0.7066, 0.7751], ["O", 0.9826, 0.8548, 0.7304], ["O", 0.9524, 0.4321, 0.4686]]}, "structure_after_r2scan": {"lattice_angstrom": [[10.88, 0.0, 0.0], [0.0, 10.88, 0.0], [0.0, 0.0, 31.594]], "sites_fractional": [["Si", 0.9696, 0.9847, 0.4335], ["Si", 0.2841, 0.2615, 0.4342], ["Si", 0.013, 0.5104, 0.4313], ["Si", 0.2268, 0.7147, 0.4336], ["Si", 0.5181, 0.0158, 0.4284], ["Si", 0.7068, 0.2383, 0.4315], ["Si", 0.4708, 0.4858, 0.4268], ["Si", 0.7597, 0.7825, 0.4328], ["Si", 0.1296, 0.3695, 0.3917], ["Si", 0.3751, 0.1228, 0.3869], ["Si", 0.1207, 0.8728, 0.394], ["Si", 0.3631, 0.624, 0.385], ["Si", 0.6167, 0.3788, 0.3854], ["Si", 0.8663, 0.1314, 0.3915], ["Si", 0.6278, 0.8787, 0.3853], ["Si", 0.8721, 0.63, 0.3921], ["Si", 0.9996, 0.2496, 0.347], ["Si", 0.2454, 0.9956, 0.3465], ["Si", 0.9986, 0.7501, 0.3465], ["Si", 0.2447, 0.4927, 0.3436], ["Si", 0.4976, 0.2486, 0.343], ["Si", 0.7518, 0.0055, 0.3438], ["Si", 0.4984, 0.7498, 0.3447], ["Si", 0.7516, 0.5034, 0.3458], ["Si", 0.125, 0.125, 0.3013], ["Si", 0.375, 0.375, 0.3013], ["Si", 0.125, 0.625, 0.3013], ["Si", 0.375, 0.875, 0.3013], ["Si", 0.625, 0.125, 0.3013], ["Si", 0.875, 0.375, 0.3013], ["Si", 0.625, 0.625, 0.3013], ["Si", 0.875, 0.875, 0.3013], ["Si", 0.0, 0.0, 0.2583], ["Si", 0.25, 0.25, 0.2583], ["Si", 0.0, 0.5, 0.2583], ["Si", 0.25, 0.75, 0.2583], ["Si", 0.5, 0.0, 0.2583], ["Si", 0.75, 0.25, 0.2583], ["Si", 0.5, 0.5, 0.2583], ["Si", 0.75, 0.75, 0.2583], ["Si", 0.125, 0.375, 0.2152], ["Si", 0.375, 0.125, 0.2152], ["Si", 0.125, 0.875, 0.2152], ["Si", 0.375, 0.625, 0.2152], ["Si", 0.625, 0.375, 0.2152], ["Si", 0.875, 0.125, 0.2152], ["Si", 0.625, 0.875, 0.2152], ["Si", 0.875, 0.625, 0.2152], ["Si", 0.0, 0.25, 0.1722], ["Si", 0.25, 0.0, 0.1722], ["Si", 0.0, 0.75, 0.1722], ["Si", 0.25, 0.5, 0.1722], ["Si", 0.5, 0.25, 0.1722], ["Si", 0.75, 0.0, 0.1722], ["Si", 0.5, 0.75, 0.1722], ["Si", 0.75, 0.5, 0.1722], ["Si", 0.125, 0.125, 0.1291], ["Si", 0.375, 0.375, 0.1291], ["Si", 0.125, 0.625, 0.1291], ["Si", 0.375, 0.875, 0.1291], ["Si", 0.625, 0.125, 0.1291], ["Si", 0.875, 0.375, 0.1291], ["Si", 0.625, 0.625, 0.1291], ["Si", 0.875, 0.875, 0.1291], ["Si", 0.0047, 0.9962, 0.0853], ["Si", 0.2528, 0.2479, 0.0836], ["Si", 0.0029, 0.498, 0.0853], ["Si", 0.2487, 0.7513, 0.0881], ["Si", 0.5021, 0.999, 0.0836], ["Si", 0.7513, 0.2485, 0.0876], ["Si", 0.5003, 0.5021, 0.0855], ["Si", 0.7534, 0.7456, 0.0834], ["Si", 0.1345, 0.3816, 0.0411], ["Si", 0.3758, 0.1227, 0.0373], ["Si", 0.1269, 0.8657, 0.0414], ["Si", 0.3727, 0.6326, 0.0453], ["Si", 0.6293, 0.3742, 0.044], ["Si", 0.8815, 0.1281, 0.045], ["Si", 0.6289, 0.8707, 0.0393], ["Si", 0.8803, 0.6179, 0.0389], ["Si", 0.9943, 0.2646, 0.0023], ["Si", 0.2715, 0.9647, 0.9977], ["Si", 0.0269, 0.7216, 0.9959], ["Si", 0.2453, 0.527, 0.9979], ["Si", 0.5285, 0.2367, 0.9985], ["Si", 0.7416, 0.0234, 0.0023], ["Si", 0.4821, 0.759, 0.9983], ["Si", 0.7773, 0.4638, 0.9982], ["Sc", 0.1169, 0.3765, 0.7725], ["Sc", 0.4258, 0.675, 0.5961], ["O", 0.7506, 0.7939, 0.8846], ["O", 0.5995, 0.7008, 0.6179], ["O", 0.3611, 0.1836, 0.7161], ["O", 0.4858, 0.2912, 0.8123], ["Sc", 0.9149, 0.4694, 0.6637], ["Sc", 0.893, 0.1622, 0.608], ["O", 0.7089, 0.828, 0.7212], ["Sc", 0.6167, 0.9063, 0.8586], ["Sc", 0.3591, 0.8724, 0.7953], ["O", 0.0555, 0.193, 0.9635], ["Sc", 0.4943, 0.7523, 0.4902], ["Sc", 0.5799, 0.418, 0.5127], ["O", 0.5082, 0.5232, 0.5604], ["O", 0.9933, 0.5197, 0.7786], ["O", 0.0187, 0.0377, 0.5691], ["O", 0.4652, 0.9606, 0.4741], ["O", 0.7451, 0.0471, 0.8648], ["Sc", 0.8794, 0.8906, 0.9141], ["O", 0.3909, 0.5287, 0.6366], ["O", 0.7683, 0.867, 0.6378], ["Sc", 0.2642, 0.2156, 0.6633], ["Sc", 0.3764, 0.3995, 0.5896], ["Sc", 0.8743, 0.0077, 0.5282], ["O", 0.3827, 0.5044, 0.7181], ["O", 0.3349, 0.478, 0.9616], ["O", 0.6682, 0.7514, 0.471], ["Sc", 0.7461, 0.7105, 0.6711], ["O", 0.6103, 0.1264, 0.4456], ["Sc", 0.7925, 0.6745, 0.8373], ["Sc", 0.0467, 0.9617, 0.6809], ["O", 0.42, 0.2432, 0.6293], ["Sc", 0.1231, 0.1357, 0.5224], ["Zr", 0.0173, 0.6884, 0.7484], ["O", 0.2166, 0.3554, 0.6247], ["O", 0.9704, 0.2397, 0.8817], ["O", 0.8888, 0.363, 0.9811], ["O", 0.0884, 0.1095, 0.7213], ["Sc", 0.5145, 0.4931, 0.9392], ["O", 0.7226, 0.2848, 0.8849], ["Sc", 0.9982, 0.6865, 0.602], ["O", 0.3224, 0.9206, 0.7298], ["O", 0.7622, 0.8918, 0.5525], ["O", 0.2504, 0.5049, 0.5566], ["O", 0.3844, 0.3715, 0.4453], ["Sc", 0.849, 0.3927, 0.9089], ["Sc", 0.6341, 0.4129, 0.8407], ["O", 0.7196, 0.128, 0.6271], ["O", 0.7887, 0.0091, 0.9526], ["Zr", 0.4234, 0.0956, 0.5225], ["O", 0.9298, 0.0313, 0.7995], ["Sc", 0.6609, 0.1397, 0.9198], ["O", 0.1839, 0.3607, 0.712], ["O", 0.9261, 0.7698, 0.8054], ["O", 0.1821, 0.7656, 0.7911], ["Sc", 0.1554, 0.6235, 0.5227], ["O", 0.6289, 0.5948, 0.7017], ["O", 0.7377, 0.4483, 0.5426], ["Zr", 0.3632, 0.1565, 0.8309], ["O", 0.1168, 0.6149, 0.4516], ["O", 0.0527, 0.8394, 0.634], ["O", 0.0517, 0.2919, 0.5383], ["O", 0.681, 0.8147, 0.8053], ["O", 0.071, 0.5495, 0.638], ["Sc", 0.2434, 0.0803, 0.7487], ["O", 0.4966, 0.7908, 0.5494], ["O", 0.3868, 0.8713, 0.9788], ["O", 0.6346, 0.1271, 0.9893], ["O", 0.421, 0.8691, 0.8582], ["Sc", 0.8369, 0.4276, 0.7677], ["O", 0.72, 0.4846, 0.9512], ["O", 0.9602, 0.2752, 0.7857], ["O", 0.8231, 0.1737, 0.5455], ["Sc", 0.2951, 0.6237, 0.7624], ["O", 0.2272, 0.0047, 0.8098], ["Sc", 0.7195, 0.0023, 0.6761], ["O", 0.1333, 0.7659, 0.5593], ["O", 0.3314, 0.8177, 0.6223], ["O", 0.8199, 0.5041, 0.8631], ["Sc", 0.3745, 0.9339, 0.6689], ["O", 0.8318, 0.598, 0.625], ["Sc", 0.1788, 0.9134, 0.5939], ["Sc", 0.6769, 0.5329, 0.5936], ["Sc", 0.8716, 0.3463, 0.5172], ["Sc", 0.3746, 0.3483, 0.7535], ["O", 0.4808, 0.2744, 0.5417], ["Sc", 0.2303, 0.5052, 0.6737], ["Sc", 0.5335, 0.454, 0.6822], ["O", 0.2675, 0.1883, 0.4796], ["O", 0.5272, 0.6729, 0.9606], ["Sc", 0.0657, 0.9077, 0.8193], ["O", 0.6999, 0.554, 0.7935], ["O", 0.8877, 0.6179, 0.7083], ["O", 0.7437, 0.0792, 0.7397], ["O", 0.7225, 0.312, 0.4759], ["O", 0.8636, 0.885, 0.4511], ["O", 0.9632, 0.7848, 0.9553], ["O", 0.5469, 0.9653, 0.6522], ["Sc", 0.6001, 0.1895, 0.7672], ["O", 0.8685, 0.3477, 0.7116], ["O", 0.7337, 0.2817, 0.8], ["Sc", 0.0858, 0.4178, 0.5848], ["O", 0.5183, 0.5508, 0.4706], ["O", 0.527, 0.2889, 0.9502], ["O", 0.0064, 0.5602, 0.5527], ["O", 0.3004, 0.7323, 0.4783], ["O", 0.5393, 0.0464, 0.5663], ["O", 0.2486, 0.2344, 0.79], ["Sc", 0.1085, 0.1137, 0.911], ["Sc", 0.9157, 0.1735, 0.7294], ["O", 0.5571, 0.3272, 0.7297], ["O", 0.2197, 0.0336, 0.6495], ["Zr", 0.6258, 0.8847, 0.5924], ["O", 0.9386, 0.3357, 0.6186], ["O", 0.478, 0.0484, 0.797], ["O", 0.0099, 0.047, 0.4791], ["O", 0.1662, 0.6359, 0.7159], ["O", 0.9086, 0.0767, 0.6698], ["O", 0.5324, 0.4948, 0.8795], ["O", 0.5322, 0.0259, 0.9054], ["O", 0.2854, 0.1177, 0.8866], ["O", 0.6229, 0.3915, 0.6275], ["O", 0.2648, 0.4696, 0.7908], ["Zr", 0.863, 0.1764, 0.8358], ["Sc", 0.8136, 0.9057, 0.768], ["O", 0.0262, 0.9638, 0.881], ["Sc", 0.6158, 0.6917, 0.7572], ["O", 0.1337, 0.6214, 0.9813], ["Sc", 0.3682, 0.9559, 0.9101], ["O", 0.215, 0.9948, 0.951], ["O", 0.2709, 0.0479, 0.5505], ["Sc", 0.579, 0.2108, 0.6023], ["O", 0.4462, 0.7206, 0.7743], ["O", 0.9714, 0.867, 0.7302], ["O", 0.9527, 0.4379, 0.4697]]}, "definitions": "The barrier for holes is the channel's valence edge less the insulator's, and that for electrons is the insulator's conduction edge less the channel's. By our own rule, the glass's valence edge passes over one filled level for every 20 anions, which in oxides usually puts it 0.2 to 0.7 eV under the highest, and with nitrogen can put it further. Its conduction edge passes over up to as many empty levels that are spread over fewer than ten atoms.", "run_times": ["r²SCAN and HSE06 on the channel's crystal in our DFT code (8 atoms): 26 s on 16 vCPUs (Intel Xeon).", "melt, quench and vibrations of the glass with PET-MAD, 6 runs (102 atoms): 2,577 to 2,705 s each on 4 vCPUs (AMD EPYC).", "r²SCAN relaxation of the glass in our DFT code, 6 runs (102 atoms): 102 to 229 s each on 16 vCPUs (AMD EPYC, Intel Xeon).", "levels of the glass in our DFT code, once with HSE06 and twice with dielectric-dependent PBE0, 6 runs (102 atoms): 208 to 728 s each on 16 vCPUs (AMD EPYC, Intel Xeon).", "melt and quench of the insulator on the channel with PET-MAD, 10 runs (224 atoms): 572 to 1,196 s each on 16 vCPUs (AMD EPYC, Intel Xeon).", "r²SCAN relaxation of the stack in our DFT code, 10 runs (224 atoms): 102 to 228 s each on 16 vCPUs (AMD EPYC, Intel Xeon)."]}